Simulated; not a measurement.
{"step": "Ir(CH2CHCHCH2)(Cp)* → Ir(Cp)* + CH2CHCHCH2*", "covered_by": "NH*, 9 in the cell, or 5.6 a nm²", "abbreviations": {"Cp": "cyclopentadienyl, C5H5"}, "face": "Ir(111)", "about": "Part of a network of reactions for the thermal atomic layer deposition of Ir on itself. The slab was cut from the crystal at rev-vdW-DF2's lattice (a = 3.859 Å), and is 11.1 Å thick, with its lowest 67% of atoms held. In rev-vdW-DF2's tests of this slab with Cl, CO and an adatom, a finer k-mesh than the energies' moved an energy of adsorption by up to 0.02 eV (1.0%), a wider cell (where the site was the same) by 0.05 eV (2.3%), and more held layers by 0.06 eV (2.9%), where the percentages are of those energies' mean size.", "method": "Plane-wave PAW DFT in our DFT code. rev-vdW-DF2 made the structures and vibrations, from starts that learned potentials proposed, and r²SCAN+rVV10, optB88-vdW and RPBE are single points on those structures. optB88-vdW is close kin to rev-vdW-DF2, so their agreement shows little. RPBE has no dispersion, so it binds large fragments too weakly, to the slab and to each other. A star marks what is adsorbed. Energies are electronic, with no zero-point energy unless they say so. PET-MAD ran with D3 dispersion. The slab is Ir150, with its lowest 100 atoms held, in a cell of 1.61 nm² by 32.5 Å, with a dipole correction. Its k-mesh is 2×2 shifted for structures and 3×3 shifted for energies, which are extrapolated from a Gaussian smearing of 0.2 eV. Each energy had a search for lower electronic states. rev-vdW-DF2's also tested for a magnet, and the other methods have spin only where it found one. In a bond or a structure the slab's atoms are marked (s) and the layer's (l), and z is from the slab's highest atom under the layer alone. Atoms count as bonded within 1.22 times the sum of their covalent radii plus 0.1 Å, and hollows of different stacking aren't told apart. Wavenumbers are with the slab held still, so by the reduced mass the stretch of a bond to one of its atoms is too low, by up to about half where that atom is much the lighter. The layer is held still too, so the stretch of a heavy atom's bond to one of its light atoms can be several times too low. The layer's copies are spectators, and whatever the equation names is added to them. Every structure has that same count, which stay whole on the slab but are arranged anew, and its energy is taken against the layer alone, as its own search arranged it, which needn't be the lowest way. What is added can squeeze the spectators into the rest of a small cell, which can cost more than on a wide face at this coverage. Only a metal atom that is added, bare or in a complex, may bond to spectators, and not if one of its ligands is their like. Any other bond to one counts as another species, and so as another step. Whether such a layer would form, or last at a process's temperature, isn't tested here. Each reactant and product is at its lowest found, in a cell of its own with the whole layer. But Ir(CH2CHCHCH2)(Cp)* was sought by landing the free molecule, so a lower form may lie behind a barrier. A path may pass through such a form, and the values still count from the given one.", "the_layer_alone_in_rev-vdW-DF2": {"copies_by_their_bonds": {"N to 3 Ir": 9}}, "search": "The learned potential PET-MAD began 64 scans, tried tops in 64 further arrangements of the spectators, and refined the lowest. DFT tried 3 of its lowest paths, and a lower one may exist. Moves between sites, of the spectators too, are taken to be faster than the step.", "known_errors": ["Against 15 barriers of small molecules on Ru, Rh, Ir and NiAl, derived from measurements (three are those of functionals that match molecular beams, one of them RPBE), the mean absolute error was 0.41 eV (46% of the mean size) in rev-vdW-DF2, 0.50 (55%) in r²SCAN+rVV10, 0.35 (39%) in optB88-vdW and 0.16 (18%) in RPBE. On average rev-vdW-DF2 put the 7 from the gas 0.56 eV (77%) too low, the 5 splittings on the surface 0.29 eV (31%) too low and the 3 recombinations 0.28 eV (22%) too high. In rev-vdW-DF2, 29 differences between them of over 0.2 eV (0.87 on average) were 58% off, and 86% had the right sign. So rev-vdW-DF2 missed our pass mark (0.2 eV and 25%, with differences under 50% off and 85% right in sign). RPBE met it. Trends between faces are barely tested. No measured case had a halogen, a precursor or a large ligand, or was on Mo or a silicide.", "In all 26 whole reactions that were checked against tabulated enthalpies (of metal halides, carbonyls and RuO₄), all four methods put the way from the gaseous precursor to the film too far uphill, by a mean 1.6 to 1.9 eV a molecule (47% to 57% of the mean size). Their spread doesn't show this error, and how it's shared among the steps is unknown.", "That check is of clean faces. Among spectators only two values were checked, water's binding among O on Ru and CO's barrier to burning among O on Rh (with 0.44 of a layer, against the measured 0.5), and the mean absolute error was 0.18 eV (20% of the mean size) in rev-vdW-DF2, 0.33 (37%) in r²SCAN+rVV10, 0.18 (21%) in optB88-vdW and 0.27 (30%) in RPBE. These are too few for a pass.", "A lower arrangement may exist. A fragment that is no step's reactant has seldom had such a start.", "Of 161 random states and tops on covered faces, a search twice as long from another seed found one lower by over 0.1 eV for 29 (18%), by 1.12 eV at most, and only a higher one for 25. It found one for 1 of the 2 that had none.", "In 14 random cases with no spin in the narrower cells, VASP's r²SCAN+rVV10 gave the saddles' heights over their two ends within 0.008 eV of this program's on average (1.0% of their mean size), and 0.04 eV at worst."], "outcome": "The top is a saddle that was converged on DFT's forces, with a negative curvature along its mode. DFT relaxations from its two sides gave the structures before and after it. Those could stop at 0.05 eV/Å, so either may be a shelf and no true minimum. It's the highest point of a path of several stages, not all of which DFT followed.", "top_above_the_reactants_eV": {"covered": {"r²SCAN+rVV10": 2.35, "optB88-vdW": 2.27, "RPBE": 2.9}}, "top_above_the_free_molecule_eV": {"covered": {"r²SCAN+rVV10": 1.27, "optB88-vdW": 1.22, "RPBE": 3.06, "signs": "agree"}}, "rates": {"about": "By transition-state theory, at kT/h over the highest in free energy of the top and the two sides, with no tunnelling, diffusion or count of equivalent paths. Where two fragments meet, a constant is per site, and is to be multiplied by both coverages. The adsorbate's atoms vibrate harmonically on a rigid slab, with imaginary modes and those under 50 cm⁻¹ raised to that, which understates the entropy of what is loosely bound. They leave out the layer's own vibrations and the entropy of its arrangements. The products apart have no energy here, so no rise to them is counted.", "°C": [200, 300, 400], "forward": {"rev-vdW-DF2_zero_point_change_to_the_top_eV": -0.08, "rev-vdW-DF2_prefactor_over_the_top_at_300_°C_per_s": "1.3e+13", "log10_rate_constant_per_s": {"rev-vdW-DF2": [-10.6, -6.3, -3.3], "r²SCAN+rVV10": [-11.2, -6.8, -3.8], "optB88-vdW": [-10.4, -6.2, -3.2], "RPBE": [-17.1, -11.7, -7.9], "range": [6.7, 5.5, 4.7], "range_without_RPBE": [0.8, 0.6, 0.6]}}, "from_the_gas": {"about": "Of an ideal gas that is trapped at every collision, and then either leaves or takes this step, on 15 sites a nm². It assumes a free way to where the path begins, which may be a ready hole in the layer, so the real chance may be orders of magnitude lower.", "collisions_per_site_and_s_at_10_Pa": [4600.0, 4200.0, 3800.0], "log10_chance_per_collision_if_the_way_in_is_free": {"rev-vdW-DF2": [-19.2, -16.4, -14.4], "r²SCAN+rVV10": [-17.7, -15.2, -13.4], "optB88-vdW": [-17.3, -14.8, -13.1], "RPBE": [-36.8, -30.9, -26.8], "range": [19.5, 16.1, 13.7], "range_without_RPBE": [1.9, 1.6, 1.3]}}}, "in_rev-vdW-DF2": {"apart": {"Ir(CH2CHCHCH2)(Cp)*": "it lies clear of the slab"}, "along_the_path": {"before": {"eV_against_the_top_on_the_structures_mesh": -0.14, "parting_Ir1–C9_Å": 2.15, "bonded": "Ir to 3 Ir"}, "top": {"eV_against_the_top_on_the_structures_mesh": 0.0, "parting_Ir1–C9_Å": 2.58, "bonded": "Ir to 3 Ir"}, "after": {"eV_against_the_top_on_the_structures_mesh": -1.75, "parting_Ir1–C9_Å": 5.43, "bonded": "Ir to 3 Ir"}}, "at_the_top": {"bonds_to_the_slab_Å": {"Ir1–Ir(s)": [2.67, 2.68, 2.85]}, "own_bonds_Å": {"C2–C5": 1.36, "C5–C7": 1.44, "C7–C9": 1.38, "Ir1–C12": 2.24, "Ir1–C14": 2.25, "C12–C14": 1.44, "Ir1–C16": 2.26, "C14–C16": 1.42, "C16–C18": 1.44, "Ir1–C20": 2.31, "C12–C20": 1.43, "C18–C20": 1.42}, "bader_charge_e": 0.08, "bader_charges_e": {"Ir1": 0.3, "C2": -0.08, "C5": -0.03, "C7": -0.06, "C9": -0.11, "C12": -0.09, "C14": -0.09, "C16": -0.09, "C18": -0.07, "C20": -0.1}, "work_function_eV": {"the_layer_alone": 3.59, "with_it": 3.48}, "wavenumbers_cm-1": "149i 50 55 70 82 91 107 118 127 148 150 231 253 264 281 310 329 507 517 555 582 710 764 790 799 805 820 831 845 899 902 916 956 979 990 1018 1038 1056 1065 1074 1108 1246 1258 1290 1340 1343 1373 1396 1412 1422 1488 1576 2916 3026 3052 3063 3077 3105 3117 3132 3134 3139 3157", "to_the_nearest_spectators_Å": ["H8–H(l) 2.07", "C7–H(l) 2.20", "Ir1–N(l) 2.95"]}}, "notes": ["Ir(CH2CHCHCH2)(Cp)* is bound differently on the clean face (C to 1 Ir), so the two faces' values are of unlike states.", "The clean face's top is no saddle.", "The two faces' tops are bound in unlike ways, so their difference includes a change of path.", "In RPBE the reactant lies above the free molecule at this structure, so barriers and rates from that state mean little there."], "run_times": ["a search for a fragment's layers with the learned potential PET-MAD (200 atoms): 5,851 s on 16 vCPUs (AMD EPYC).", "anneals by molecular dynamics, and relaxations with a learned potential, and not DFT (168 atoms): 184 s on one shared H100.", "relaxations with a learned potential, and not DFT (168 atoms): 2 s on one shared H100.", "rev-vdW-DF2 relaxation of a slab in our DFT code, 5 runs (168 atoms): 225 to 295 s each on 16 vCPUs (AMD EPYC).", "a run of our DFT code that needed more memory, 7 runs (168 to 189 atoms): 299 to 3,700 s each on 16 vCPUs (AMD EPYC, Intel Xeon).", "rev-vdW-DF2 single point on a slab in our DFT code, with a search for lower electronic states, 3 runs (168 to 189 atoms): 860 to 1,170 s each on 32 vCPUs (AMD EPYC).", "a search for a fragment's poses with the learned potential PET-MAD (171 atoms): 1,483 s on 16 vCPUs (Intel Xeon).", "a search for a step's saddles with the learned potential PET-MAD, 2 runs (171 to 189 atoms): 4,479 to 8,619 s each on 16 vCPUs (AMD EPYC).", "a search for a fragment's poses among spectators with the learned potential PET-MAD (189 atoms): 573 s on 16 vCPUs (Intel Xeon).", "rev-vdW-DF2 search for a saddle and its ends in our DFT code, with the learned potential PET-MAD choosing the steps (189 atoms): 5,897 s on 32 vCPUs (AMD EPYC).", "r²SCAN+rVV10 single point on a slab in our DFT code, with a search for lower electronic states, 2 runs (168 to 189 atoms): 865 to 1,385 s each on 16 vCPUs (AMD EPYC, Intel Xeon).", "optB88-vdW single point on a slab in our DFT code, with a search for lower electronic states, 2 runs (168 to 189 atoms): 313 to 369 s each on 16 vCPUs (AMD EPYC, Intel Xeon).", "RPBE single point on a slab in our DFT code, with a search for lower electronic states, 2 runs (168 to 189 atoms): 285 to 449 s each on 16 vCPUs (AMD EPYC, Intel Xeon).", "rev-vdW-DF2 single point on a slab in our DFT code, with a search for lower electronic states (168 atoms): 105 s on 16 vCPUs (AMD EPYC).", "rev-vdW-DF2 force constants of an adsorbate by finite differences in our DFT code, 4 runs (189 atoms): 1,781 to 2,598 s each on 32 vCPUs (AMD EPYC)."]}